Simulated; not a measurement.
{"formula": "Li4Sr3Si2N6", "space_group": "C2/m", "property": "lattice thermal conductivity", "of": {"temperature_K": 600}, "method": {"name": "the phonons' Boltzmann equation with three-phonon, four-phonon and isotope scattering, and wave-like tunnelling between branches, on forces from r²SCAN", "program": "The DFT code, phono3py 4.13 and FourPhonon 1.3, with our own scripts for the force constants", "known_error": "In our test of r²SCAN near 300 K on 7 crystals with such strongly damped phonons, it was typically a factor of 1.4 from the measured value, and mostly too low."}, "notes": ["The crystal is taken as perfectly ordered, and any mixing of its elements on one kind of site, as in a solid solution, would usually lower the conductivity, and greatly if their masses differ widely.", "The conductivity is a mean over directions, for the perfect lattice as it is at 0 K, whether or not that survives to this temperature.", "The force constants were fitted to the forces in 92 randomly displaced supercells, with Born charges found by perturbation theory with r²SCAN.", "The strongest bonds set the cubic forces' share, which says little of a loosely held atom.", "The carriers' medians are weighted by the heat that each mode carries, and that of the free path needn't be the product of the other two. These medians follow whichever modes still carry the heat, so more scattering can raise them.", "Branches are counted from the lowest at each wavevector.", "The phonons' mesh has 490 wavevectors, and a listed mode's share of the heat is that of all its equivalent wavevectors together. The modes nearest Γ also stand for the longer waves that the mesh misses, so their shares, and those of the lowest frequencies, depend on the mesh. The four-phonon rates are sampled at random, so the lifetime and share of a mode that is scattered mostly that way can be far off.", "Tunnelling between branches is in the conductivity, and is left out of the shares of the heat and of the medians.", "An element's sites are numbered in the order in which the structure lists them.", "Wavevectors q are in the reciprocal axes of the conventional cell. After ≡ comes the shortest equivalent one.", "The remaining notes are on the crystal's structure and ground state.", "The gap in r²SCAN is typically 20 to 30% too narrow, by our tests."], "caution": "Some of these results are doubtful; see the notes after them.", "values": {"conductivity_W_per_m_K": 1.8, "conductivity_by_axis_W_per_m_K": {"a": 1.8, "b": 1.7, "c": 2.0}, "principal_conductivities_W_per_m_K": [1.6, 1.7, 2.2], "isotopically_pure_conductivity_W_per_m_K": 1.9, "conductivity_in_100_nm_grains_W_per_m_K": 1.7, "conductivity_by_axis_within_one_100_nm_grain_W_per_m_K": {"a": 1.7, "b": 1.6, "c": 1.9}, "frequency_below_which_heat_is_carried_in_100_nm_grains_cm-1": {"50%": 93, "90%": 565}, "percent_of_heat_by_the_lowest_three_branches_in_100_nm_grains": 41, "lattice_thermal_diffusivity_mm2_per_s": 0.6, "isochoric_heat_capacity_MJ_per_m3_K": 3.09, "heat_carriers": {"median_free_path_nm": 3.7, "median_speed_km_per_s": 2.8, "median_lifetime_ps": 1.6, "percent_of_heat_capacity_that_carries_half_the_heat": 1.4}, "frequency_below_which_heat_is_carried_cm-1": {"50%": 86, "90%": 539}, "percent_of_heat_by_frequency_cm-1": {"0 to 100": 57, "100 to 200": 17, "200 to 300": 8, "300 to 400": 4, "400 to 500": 3, "500 to 600": 4, "600 to 700": 3, "over 700": 5}, "percent_of_heat_by_branch": {"1": 7, "2": 21, "3": 17, "4": 14, "5": 5, "6": 2, "7 to 45": 34}, "modes_that_carry_the_most_heat": [{"branch": 3, "at": "q = (1/7, 0, 0)", "equivalent_wavevectors": 2, "frequency_cm-1": 52, "speed_km_per_s": 6.3, "lifetime_ps": 6.5, "percent_of_heat": 3.8}, {"branch": 3, "at": "q = (0, 1/5, 0)", "equivalent_wavevectors": 2, "frequency_cm-1": 43, "speed_km_per_s": 5.9, "lifetime_ps": 6.6, "percent_of_heat": 2.9}, {"branch": 4, "at": "q = (1/7, 1/5, 0)", "equivalent_wavevectors": 4, "frequency_cm-1": 71, "speed_km_per_s": 6.0, "lifetime_ps": 3.1, "percent_of_heat": 2.6}, {"branch": 2, "at": "q = (0, 1/5, 0)", "equivalent_wavevectors": 2, "frequency_cm-1": 31, "speed_km_per_s": 4.3, "lifetime_ps": 10, "percent_of_heat": 2.4}, {"branch": 4, "at": "q = (0, 1/5, 1/7)", "equivalent_wavevectors": 4, "frequency_cm-1": 70, "speed_km_per_s": 5.9, "lifetime_ps": 2.8, "percent_of_heat": 2.3}, {"branch": 4, "at": "q = (1/7, 0, 1/7)", "equivalent_wavevectors": 2, "frequency_cm-1": 82, "speed_km_per_s": 6.5, "lifetime_ps": 4.4, "percent_of_heat": 2.3}, {"branch": 2, "at": "q = (1/7, 1/5, 0)", "equivalent_wavevectors": 4, "frequency_cm-1": 39, "speed_km_per_s": 3.1, "lifetime_ps": 8.0, "percent_of_heat": 1.8}, {"branch": 2, "at": "q = (1/7, 0, 0)", "equivalent_wavevectors": 2, "frequency_cm-1": 34, "speed_km_per_s": 4.1, "lifetime_ps": 7.4, "percent_of_heat": 1.8}], "heat_capacity_weighted_anharmonic_linewidth_percent_of_frequency": 5.6, "cubic_forces_at_classical_thermal_displacements_percent_of_harmonic": 22, "four_phonon_percent_of_heat_carrying_phonons_scattering": 16, "tunnelling_percent_of_conductivity": 33}, "structure": {"cell": {"a": 6.116, "b": 9.649, "c": 6.193, "beta": 89.73}, "sites": [["Li", "8j", 0.1382, 0.324, 0.1206], ["Sr", "2a", 0, 0, 0], ["Sr", "4h", 0, 0.1919, 0.5], ["Si", "4i", 0.39, 0, 0.3277], ["N", "4i", 0.3185, 0, 0.6212], ["N", "8j", 0.1991, 0.3499, 0.7956]], "relaxed_in": "r²SCAN", "starting_structure": "a calculated one from the Materials Project"}, "ground_state": {"method": "r²SCAN", "program": "dft", "energy_above_hull_meV_per_atom": 0, "magnetic_order": "none"}, "notes_on_the_results": {"notes": ["The direction of the lowest principal value lies 38° from a.", "The conductivity would be 16% higher without four-phonon scattering, and unchanged in the relaxation-time approximation.", "Our own correction for the longest sound waves, which phono3py's mesh samples poorly, gives 8% of the conductivity.", "The grains' walls are taken to scatter every phonon. The conductivity in grains includes 0.60 W/(m K) of tunnelling, which was calculated again with the walls' scattering added to the modes' widths. The values by axis within one grain include tunnelling.", "Tunnelling isn't calculated again for the mean values without four-phonon scattering and with one isotope of each element, but is held at 0.60 W/(m K).", "By the fitted force constants, the lowest optical mode at Γ is 44 cm⁻¹, with 81% of its kinetic energy on Sr (69% on Sr1 and 12% on Sr2); and the lowest mode of the waves that double the cell, at q = (1, 0, 1/2) ≡ (0, 1, 1/2), is 44 cm⁻¹, with 96% of its kinetic energy on Sr (90% on Sr1). A mode can be low because its atoms are heavy, so these shares needn't show which atom is held most loosely.", "At 600 K its phonons are strongly damped. Heat then also shifts their frequencies, which is left out, and can change the value by a third or more.", "A separate calculation of its harmonic spectrum, by frozen waves, found no imaginary mode at its own wavevectors."]}, "run_times": {"this_property": ["Drawing of randomly displaced supercells: 2 s on 4 vCPUs (AMD EPYC).", "r²SCAN single point, 66 runs: from 5 s (75 atoms, 4 k-points) to 13 s (75 atoms, 2×2×2 k-mesh) on 16 vCPUs (AMD EPYC), summing to 9.5 min.", "r²SCAN single point, 30 runs: from 11 s (45 atoms, 6 k-points) to 18 s (75 atoms, 3 k-points) on 4 vCPUs (AMD EPYC), summing to 7.1 min.", "r²SCAN DFPT permittivity and Born charges with their ground state (15 atoms, 72 k-points, further k-points of its own for the field's response): 15 s on 16 vCPUs (AMD EPYC).", "phono3py and FourPhonon, phonon Boltzmann transport with three-phonon scattering and randomly sampled four-phonon processes, after a fit of force constants to given forces (15 atoms, 490 three-phonon q-points): 6.2 min on 16 vCPUs (AMD EPYC).", "Together these used 4.7 vCPU-hours."]}}